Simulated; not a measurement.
{"formula": "Pu2O2S", "space_group": "P-3m1", "property": "a calculation that gave no result", "of": {"calculation": "harmonic phonons", "settings": {"functional": "r2SCAN", "listed": true}}, "method": {"name": "harmonic phonons, for the crystal as relaxed in r²SCAN", "program": "dft"}, "notes": ["The remaining notes are on the crystal's structure and ground state.", "A partly filled 5f shell has several states in r²SCAN, and a calculation can end in one that is up to 0.1 eV per atom above the lowest, with another gap and another ranking of the magnetic orders.", "r²SCAN puts the filled 5f levels of plutonium too high and the empty ones too low, so the real gap may be much wider than r²SCAN's, as it was by 1.5 to 2 eV in our tests of three dioxides.", "The ground state's two gaps alone don't show whether spin–orbit coupling has inverted the bands.", "With spin–orbit coupling a gap in r²SCAN is usually too narrow, unless the bands are inverted, so it needn't be nearer the real one than the gap without.", "r²SCAN can choose the wrong magnetic order, or give one to a crystal that really has none."], "caution": "The crystal's structure or ground state is in some doubt; see the notes after the results.", "structure": {"cell": {"a": 3.917, "c": 6.78}, "sites": [["Pu", "2d", "1/3", "2/3", 0.2791], ["O", "2d", "1/3", "2/3", 0.6251], ["S", "1a", 0, 0, 0]], "relaxed_in": "r²SCAN", "starting_structure": "a measured one from the Crystallography Open Database"}, "ground_state": {"method": "r²SCAN", "program": "dft", "energy_above_hull_meV_per_atom": 0, "magnetic_order": "antiferromagnetic"}, "notes_on_the_results": {"notes": ["It was stopped before it finished.", "The remaining notes are on the crystal's structure and ground state.", "The ground state's moments on plutonium are the spins alone, without the orbital moments that spin–orbit coupling brings. The real moments on plutonium, and their order, may be quite different, or they may vanish.", "In its magnetic order, a distortion strains the crystal by up to 0.2% and shifts atoms by up to 0.05 Å, which is averaged out in the structure that is given."]}, "run_times": {"this_calculation": ["r²SCAN single point, 33 runs (20 atoms, 192 k-points, spin-polarised): 6.0 to 53 min each on 16 vCPUs, summing to 20 h.", "r²SCAN single point, with its SCF unconverged, 116 runs (spin-polarised): from 12 min (20 atoms, 192 k-points) to 48 min (40 atoms, 96 k-points) on 16 vCPUs (AMD EPYC), summing to 56 h.", "Together these used 1213 vCPU-hours."]}}